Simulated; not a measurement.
{"formula": "PrCu2Sn2", "space_group": "P4/nmm", "property": "relaxed structure and formation energy", "method": {"name": "r²SCAN", "program": "our DFT code", "known_error": "On compounds of trivalent lanthanides with 4f in the core in our tests, it missed measured volumes by 1.5% and five formation enthalpies by 0.1 eV per atom on average. Its competing phases and elements may have used one too. Put on one zero, their energies agreed within 0.13 meV per atom in nine of ten, but about one magnetic run in fifty ended in another state."}, "notes": ["A learned potential took the relaxation's first steps, and DFT finished it. No distortion of lower symmetry was looked for, except any that an order of spins or orbitals brings, so the crystal may be unstable against one.", "The values with spin–orbit coupling rest on a further run, with no atom moved. All the others leave it out. The coupling's change in the states at the Fermi level is from a coarse mesh of k-points, which in our tests left it up to 0.06 per eV per atom off.", "The hull is built from a list of measured and predicted phases of these elements, in the same method. Most of those were relaxed by a learned potential and then loosely by DFT, which in a few left the potential's cell as it was.", "The states at the Fermi level are averaged over about 0.1 eV.", "A label such as Cu1 counts that element's sites, in the structure's order.", "The formation energy is relative to double hcp Pr, fcc Cu and grey Sn.", "Pr is calculated as trivalent, with its 4f electrons held in the core, so their moment and levels are left out. Its PAW file is pslibrary's, regenerated with an added f projector that was set by agreement with VASP.", "Holding 4f in the core leaves false steps in formation energy from one lanthanide to the next. The energy above the hull mostly cancels these steps. r²SCAN puts grey tin, the reference for Sn, about 0.1 eV per atom too far below white tin, the metal (against the real difference in Mehl et al., arXiv:2010.07168). So a metal's formation energy can be about 0.1 eV too high for each Sn atom, as our fit to measured intermetallics also finds, with a wide scatter. That changes its energy above the hull only where elemental Sn is a competing phase. A frozen 4f shell overstates the lanthanides' contraction. In our r²SCAN tests against measured cells, insulators' volumes were typically 2% too large with Pr or Nd and 1 to 2% too small with Dy to Tm, against 0.5% too large with Y, La or Lu.", "Its values with spin–orbit coupling are our DFT code's without it, plus the changes that VASP finds in r²SCAN, since our DFT code can't add it with our PAW files that hold 4f electrons in the core."], "caution": "Some of these results are doubtful; see the notes after them.", "structure": {"origin_choice": 2, "cell": {"a": 4.466, "c": 10.568}, "sites": [["Pr", "2c", 0.25, 0.25, 0.2384], ["Cu", "2a", 0.75, 0.25, 0], ["Cu", "2c", 0.25, 0.25, 0.6348], ["Sn", "2b", 0.75, 0.25, 0.5], ["Sn", "2c", 0.25, 0.25, 0.8744]], "relaxed_in": "r²SCAN", "before_relaxation": {"source": "a calculated one from the Materials Project", "space_group": "P4/nmm", "origin_choice": 2, "cell": {"a": 4.447, "c": 10.643}, "sites": [["Pr", "2c", 0.25, 0.25, 0.2397], ["Cu", "2a", 0.75, 0.25, 0], ["Cu", "2c", 0.25, 0.25, 0.6361], ["Sn", "2b", 0.75, 0.25, 0.5], ["Sn", "2c", 0.25, 0.25, 0.874]]}}, "values": {"formation_energy_eV_per_atom": -0.462, "energy_above_hull_meV_per_atom": 0, "band_gap_eV": 0.0, "states_at_fermi_level_per_eV_per_atom": 0.33, "unenhanced_sommerfeld_coefficient_mJ_per_K2_per_mol_of_atoms": 0.77, "density_g_per_cm3": 7.96, "volume_Å3_per_atom": 21.08, "magnetic_order_without_4f_moments": "none", "formation_energy_with_spin_orbit_eV_per_atom": -0.459, "band_gap_with_spin_orbit_eV": 0.0, "states_at_fermi_level_with_spin_orbit_per_eV_per_atom": 0.33, "dimensions_of_bonding": 3, "is_polar": false, "nearest_neighbours_Å": {"Cu–Sn": 2.53, "Pr–Cu": 3.37}, "neighbours": {"Pr": "8 Cu (4 at 3.37 and 4 at 3.43 Å) and 8 Sn (4 at 3.38 and 4 at 3.55 Å) [1 more Sn at 3.85 Å]", "Cu1": "4 Sn at 2.60 Å, 4 Cu at 3.16 Å and 4 Pr at 3.37 Å", "Cu2": "5 Sn (1 at 2.53 and 4 at 2.65 Å) and 4 Pr at 3.43 Å", "Sn1": "4 Cu at 2.65 Å, 4 Sn at 3.16 Å and 4 Pr at 3.55 Å [distorted cuboctahedron]", "Sn2": "5 Cu (1 at 2.53 and 4 at 2.60 Å) and 4 Pr at 3.38 Å [1 more Pr at 3.85 Å]"}, "lowest_mixture_of_other_formulas": [{"formula": "Pr2CuSn4", "space_group": "Pnma", "share_of_atoms": 0.7, "formation_energy_eV_per_atom": -0.632, "structure_is_by_analogy": true}, {"formula": "Cu", "share_of_atoms": 0.3}], "energy_above_that_mixture_meV_per_atom": -19}, "notes_on_the_results": {"notes": ["Learned potentials relaxed some other structures of this formula and put them higher, and DFT didn't calculate them, so one may still be lower. The nearest is in space group I4/mmm, and is estimated to lie about 25 meV per atom higher.", "The relaxed crystal is itself among the listed phases, one from the Materials Project, and the Materials Project or the COD lists a sample in its space group.", "No lower state came from starting with parallel or opposed spins."]}, "run_times": {"relaxation_and_ground_state": ["The learned potential PET-OMat, first guess at the structure, which DFT may not use (10 atoms): 6 s on 4 vCPUs (AMD EPYC).", "Our DFT code, r²SCAN single point, 9 runs: from 9 s (10 atoms, 144 k-points, light settings) to 35 s (20 atoms, 72 k-points, spin-polarised, light settings) on 4 vCPUs (AMD EPYC), summing to 2.8 min.", "Our DFT code, r²SCAN single point, 2 runs (20 atoms, 72 k-points, spin-polarised, light settings): 14 to 21 s each on 16 vCPUs (AMD EPYC).", "Our DFT code, r²SCAN relaxation (10 atoms, 196 k-points, 4 steps): 10 s on 16 vCPUs (AMD EPYC).", "Our DFT code, r²SCAN single point with band energies (10 atoms, 256 k-points, bands at 121 k-points): 9 s on 16 vCPUs (AMD EPYC)."]}}